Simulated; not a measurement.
{"formula": "KNO3", "space_group": "Pnma", "property": "refractive index and optical absorption", "method": {"name": "r²SCAN by independent particles, moved to HSE06's gap, without excitons, local fields, phonons or spin–orbit coupling", "program": "dft", "known_error": "In our tests on 54 crystals with direct gaps over 1.2 eV, it missed the refractive index measured below the gap by 3% on average, while Abbe numbers were about a quarter too high, and absorption near the edge was often only half the measured."}, "notes": ["Local fields, which are strong in a molecule or a molecular ion, would lower the index most along its bonds, and can halve the birefringence.", "The nitrate ion also absorbs light near 4.1 eV, by an excitation within the ion, which a band gap leaves out (in water at 303 nm: Holliman et al., 2017, Sci. Rep. 7, 11105).", "The remaining notes are on the crystal's structure and ground state.", "The gap in r²SCAN is typically 20 to 30% too narrow, by our tests."], "caution": "Some of these results are doubtful; see the notes after them.", "structure": {"cell": {"a": 6.226, "b": 5.421, "c": 9.198}, "sites": [["K", "4c", 0.2457, 0.25, 0.0836], ["N", "4c", 0.0915, 0.25, 0.7462], ["O", "4c", 0.095, 0.25, 0.6099], ["O", "8d", 0.0917, 0.0496, 0.8144]], "relaxed_in": "r²SCAN", "starting_structure": "a measured one from the Crystallography Open Database"}, "values": {"refractive_index_at_long_wavelengths": 1.52, "electronic_permittivity": 2.32, "refractive_index_at_589_nm": 1.54, "refractive_index_at_589_nm_by_polarisation": {"along a": 1.36, "along b": 1.63, "along c": 1.63}, "birefringence_at_long_wavelengths": 0.253, "birefringence_at_589_nm": 0.272, "abbe_number": 44, "onset_of_direct_absorption_at_1_per_μm_eV": 6.83, "onset_above_band_gap_eV": 1.83, "onset_of_direct_absorption_at_10_per_μm_eV": 6.89, "direct_absorption_at_589_nm_per_μm": 0, "efficiency_of_an_ideal_solar_cell_0.5_μm_thick_by_direct_absorption_percent": 0.0}, "measured": ["Measured: refractive index 1.335 (at 589 nm, lower of two listed indices).", "Measured: refractive index 1.44 (orthorhombic nitre, at 589 nm, mean refractive index).", "Measured: size of the birefringence 0.17 (orthorhombic nitre, at 589 nm).", "Measured: size of the birefringence 0.172 (niter, single crystal, at 589 nm)."], "ground_state": {"method": "r²SCAN", "program": "dft", "energy_above_hull_meV_per_atom": 0, "magnetic_order": "none"}, "notes_on_the_results": {"notes": ["Every transition is moved up by 1.48 eV, which makes the least direct gap 5.00 eV, as in HSE06. That is also its band gap.", "The transition across r²SCAN's least direct gap, at Γ, is forbidden or nearly so: its Kane energy 2|p|²/m is under 0.01 eV. The first transition at that point whose mean Kane energy is 1 eV or more lies 1.87 eV higher.", "Direct absorption that is under 1 per μm, but can still matter in a thick piece, begins at the least direct gap of 5.00 eV.", "Some polarisation reaches 1 per μm at 5.45 eV, but from 5.56 to 6.82 eV none does, and only at 7.08 eV do they all. By axis, it is first reached at 7.08 eV along a, 6.83 eV along b and 5.45 eV along c. In between, the strongest absorption falls back to 0.00 per μm, at 6.34 eV.", "Up to 12 eV, the mean ε₂, smoothed, has a peak of 12 at 7.2 eV.", "A weaker band lies below the main absorption, and the onset at 1 per μm may be either's.", "The onsets share the error of HSE06's gap. In our tests on crystals other than halides to which it gave 4 to 6 eV, HSE06 missed 14 measured band gaps by 0.4 eV on average, nearly always too narrow, and 28 edges of absorption by as much, either way."]}, "run_times": {"this_property": ["HSE06 single point with band energies (20 atoms, 18 k-points, bands at 6 k-points): 26 s on 16 vCPUs (Intel Xeon).", "r²SCAN single point with independent-particle optics, 2 runs (20 atoms, 75 k-points): 39 s (1 k-point for the optics, 37 empty bands) and 4.0 min (65 empty bands) on 4 vCPUs (AMD EPYC).", "Together these used 26 vCPU-minutes."]}}